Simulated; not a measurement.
{"formula": "ZrTi4", "space_group": "I4/m", "property": "orbital make-up of the electronic states", "method": {"name": "r²SCAN, with Löwdin's projections of the states", "program": "our DFT code", "known_error": "In our tests on 61 crystals, our DFT code and VASP agreed within 0.05 eV on a centre and 1 point on a share nine times in ten, but another choice of orbitals often changes a share by 10 to 60% of itself, and typically moves a centre by 0.1 eV, or by 0.3 for an early metal's d and 0.7 for a metal's p."}, "notes": ["Our DFT code projects the states on free atoms' orbitals, made orthogonal by Löwdin's method, and our own script averages over energy, so counts and shares are approximate.", "A shell's centre is the mean energy of the middle 80% of its filled states, over all its element's atoms, and its marks are the means around their 10% and 90% points. Its count includes its share of the bonds, so a formally empty shell has one too.", "Energies are from the Fermi level, and states are counted down to −17 eV. A shell may have gaps between its marks, so its centre is a mean and needn't be a level. Weight in a distant band can pull a mark far out, and the centre too.", "Densities of states are of both spins, and are converged to about 5%, except beside narrow peaks and in dips. Those at the Fermi level are averaged over about 0.1 eV, so beside a steep edge they take in its tail.", "The rest of the states lies in shells that aren't named, such as most elements' outer s, or in no orbital, as between the atoms. Most metals' empty p shells aren't projected on, so their neighbours' counts and shares take in part of that weight."], "structure": {"cell": {"a": 6.634, "c": 4.201}, "sites": [["Zr", "2a", 0, 0, 0], ["Ti", "8h", 0.192, 0.4071, 0]], "relaxed_in": "r²SCAN", "starting_structure": "a calculated one from the Alexandria database"}, "values": {"filled_shells": {"Zr 4d": {"electrons_per_atom": 3.5, "centre_eV": -1.45, "lower_mark_eV": -2.8, "upper_mark_eV": -0.3}, "Ti 3d": {"electrons_per_atom": 2.9, "centre_eV": -1.18, "lower_mark_eV": -2.5, "upper_mark_eV": -0.2}}, "states_at_the_fermi_level_per_eV_per_atom": 1.18, "mean_states_per_eV_per_atom_in_ranges_from_the_fermi_level": {"−1.5 to 0 eV": 1.39, "−0.3 to 0 eV": 1.48, "0 to 0.3 eV": 1.4, "0 to 1.5 eV": 1.58}, "shares_at_the_fermi_level_percent": {"Ti 3d": 73, "Zr 4d": 14, "the rest": 13}, "states_at_the_fermi_level_per_eV_per_atom_of_its_element": {"Zr 4d": 0.85, "Ti 3d": 1.07}}, "ground_state": {"method": "r²SCAN", "program": "our DFT code", "energy_above_hull_meV_per_atom": 100, "magnetic_order": "none"}, "notes_on_the_results": {"notes": ["Within 1.5 eV of the Fermi level the density of states, per eV and atom and averaged over about 0.1 eV, is highest (2.00) at +1.25 eV. Within 1.5 eV of the Fermi level it is lowest (1.18) at +0.05 eV."]}, "run_times": {"this_property": ["Our DFT code, r²SCAN single point with density of states (5 atoms, 10×10×10 k-mesh, 19×19×19 k-mesh for the density of states): 18 s on 16 vCPUs (AMD EPYC)."]}}